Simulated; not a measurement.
{"formula": "RbCo2SnCl8", "space_group": "R-3", "property": "refractive index and optical absorption", "method": {"name": "r²SCAN+U+rVV10 by independent particles, moved to HSE06's gap, without excitons, local fields, phonons or spin–orbit coupling", "program": "dft", "known_error": "We have no test on magnets, and in our tests on 54 other crystals with direct gaps over 1.2 eV, it missed the refractive index measured below the gap by 3% on average."}, "notes": ["In a magnet one shift for all transitions is crude, and those within an ion's own shell, which colour many such crystals, are missing.", "HSE06 can hold up moments and open a false gap in a compound that is really a metal, as many with one d electron or a mixed valence are.", "The onsets share the error of HSE06's gap. In our tests on 44 magnetic insulators of 3d metals, HSE06 missed the measured gap, mostly an edge of absorption, by 0.7 eV on average, and was usually too wide.", "Coordinates of k are in the reciprocal axes of the conventional cell.", "The remaining notes are on the crystal's structure and ground state.", "In our tests on five chlorides and bromides, the gap in r²SCAN with a U was up to 1.5 eV too narrow.", "r²SCAN+U+rVV10 can choose the wrong magnetic order, or give one to a crystal that really has none."], "caution": "The crystal's structure or ground state is in some doubt; see the notes after the results.", "structure": {"cell": {"a": 6.315, "c": 27.136}, "sites": [["Rb", "3a", 0, 0, 0], ["Co", "6c", 0, 0, 0.2496], ["Sn", "3b", 0, 0, 0.5], ["Cl", "6c", 0, 0, 0.3307], ["Cl", "18f", -0.0165, 0.3294, 0.4442]], "relaxed_in": "r²SCAN+U+rVV10 (U = 2.3 eV on Co)", "starting_structure": "a calculated one from the Alexandria database"}, "values": {"refractive_index_at_long_wavelengths": 1.93, "electronic_permittivity": 3.74, "refractive_index_at_589_nm": 2.08, "refractive_index_at_589_nm_by_polarisation": {"across c": 2.07, "along c": 2.1}, "birefringence_at_long_wavelengths": 0.019, "birefringence_at_589_nm": 0.028, "abbe_number": null, "onset_of_direct_absorption_at_1_per_μm_eV": 2.33, "onset_above_band_gap_eV": 1.52, "onset_of_direct_absorption_at_10_per_μm_eV": 2.81, "direct_absorption_at_589_nm_per_μm": 0, "efficiency_of_an_ideal_solar_cell_0.5_μm_thick_by_direct_absorption_percent": 3.6}, "ground_state": {"method": "r²SCAN+U+rVV10", "program": "dft", "energy_above_hull_meV_per_atom": 127, "magnetic_order": "ferromagnetic", "kind_of_order_is_decided_in_this_method": false}, "notes_on_the_results": {"notes": ["Every transition is moved up by 0.74 eV, which makes the least direct gap 2.29 eV, as in HSE06. The band gap in HSE06 is 0.81 eV, and without a phonon or the flip of a spin nothing is absorbed between the two.", "The transition across r²SCAN+U+rVV10's least direct gap, at a point near k = (0.68, −0.34, 0.11), is weak: its Kane energy 2|p|²/m is 0.02 eV, as a mean over polarisations (0.03 across c and 0.00 along c). The first transition at that point whose mean Kane energy is 1 eV or more lies 2.86 eV higher.", "The polarisations' onsets lie close together: their spread, from where one reaches 1 per μm to where all do, is 0.07 eV.", "Up to 9 eV, the mean ε₂, smoothed by 0.1 eV, has 6 peaks, of which the lowest in energy and the most prominent are 2.5 at 3.1 eV, 1.2 at 4.2 eV, 3.3 at 5.4 eV and 3.2 at 8.1 eV.", "The mean index rises by 0.1550 from 656 to 486 nm, for an Abbe number of 7.0, which doesn't count, since the crystal absorbs at or near those wavelengths.", "Sunlight (AM1.5G) offers 53.7 mA/cm² above the band gap of 0.81 eV, of which a film 500 nm thick on a mirror, with no reflection at its front, absorbs 8.1 by direct transitions. With only the radiative loss of a perfect absorber with that gap, a film's efficiency would be 3.6%.", "The remaining notes are on the crystal's structure and ground state.", "The magnetic order is undecided, since the lowest states are too close to rank with confidence."]}, "run_times": {"this_property": ["HSE06 single point with band energies, 2 runs (12 atoms, 25 k-points, bands at 6 k-points, spin-polarised): 54 to 58 s each on 16 vCPUs (Intel Xeon).", "PBEsol+U single point, 2 runs (12 atoms, 16 k-points, spin-polarised): 5 to 8 s each on 4 vCPUs (Intel Xeon).", "PBEsol+U search for the lowest filling of the orbitals (12 atoms, 16 k-points, spin-polarised, light settings): 22 s on 4 vCPUs (Intel Xeon).", "r²SCAN+U+rVV10 single point with independent-particle optics (12 atoms, 200 k-points, 126 bands, k·p interpolation between the k-points, spin-polarised): 76 s on 16 vCPUs (Intel Xeon).", "r²SCAN+U+rVV10 single point with independent-particle optics (12 atoms, 200 k-points, 1 k-point for the optics, 32 empty bands, spin-polarised): 76 s on 16 vCPUs (Intel Xeon).", "Together these used 73 vCPU-minutes."]}}